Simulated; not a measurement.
{"formula": "Ca2CuCoN2", "space_group": "Pmmm", "property": "lattice thermal conductivity", "of": {"temperature_K": 600}, "method": {"name": "the phonons' Boltzmann equation with three-phonon, four-phonon and isotope scattering but none by spins, and wave-like tunnelling between branches, on forces from r²SCAN", "program": "The DFT code, phono3py 4.13 and FourPhonon 1.3, with our own scripts for the force constants", "known_error": "In our test of r²SCAN near 300 K on 44 crystals that are bonded in three dimensions, it lay typically 13% above single crystals' measured values and 50% above polycrystals', and one in ten was off by a factor of 2. None of those was a metal or a magnet, or held hydrogen."}, "notes": ["The crystal is taken as perfectly ordered, and any mixing of its elements on one kind of site, as in a solid solution, would usually lower the conductivity, and greatly if their masses differ widely.", "The conductivity is a mean over directions, for the perfect lattice as it is at 0 K, whether or not that survives to this temperature.", "The force constants were fitted to the forces in 76 randomly displaced supercells, with Born charges found by perturbation theory with PBEsol+U, on the crystal as relaxed in that, with a U of 3.32 eV on Co.", "The forces are those of the antiferromagnetic state that was calculated, at 0 K. Heat that the spins carry is left out, and so is their scattering of phonons. That scattering would lower the lattice's part, above all where the spins are disordered. In our test at 300 K, MnF₂, MnO and MnTe, and NiO and Fe₂O₃ with a U, came out at 0.7 to 1.4 times their measured conductivities, but Cr₂O₃ at 3.4 times.", "The strongest bonds set the cubic forces' share, which says little of a loosely held atom.", "The carriers' medians are weighted by the heat that each mode carries, and that of the free path needn't be the product of the other two. These medians follow whichever modes still carry the heat, so more scattering can raise them.", "The carriers' speed along a direction is only its part that way, and the figures that name no direction are of the mean.", "Branches are counted from the lowest at each wavevector.", "The phonons' mesh has 2,025 wavevectors, and a listed mode's share of the heat is that of all its equivalent wavevectors together. The modes nearest Γ also stand for the longer waves that the mesh misses, so their shares, and those of the lowest frequencies, depend on the mesh. The four-phonon rates are sampled at random, so the lifetime and share of a mode that is scattered mostly that way can be far off.", "Tunnelling between branches is in the conductivity, and is left out of the shares of the heat and of the medians.", "The heat capacity and the diffusivity too are the vibrations' alone.", "Wavevectors q are in the reciprocal axes of the conventional cell.", "The remaining notes are on the crystal's structure and ground state.", "r²SCAN can choose the wrong magnetic order, or give one to a crystal that really has none."], "caution": "Some of these results are doubtful; see the notes after them.", "values": {"conductivity_W_per_m_K": 8.5, "conductivity_by_axis_W_per_m_K": {"a": 14, "b": 8.9, "c": 2.9}, "isotopically_pure_conductivity_W_per_m_K": 8.5, "conductivity_in_100_nm_grains_W_per_m_K": 7.2, "conductivity_by_axis_within_one_100_nm_grain_W_per_m_K": {"a": 12, "b": 7.6, "c": 2.2}, "frequency_below_which_heat_is_carried_in_100_nm_grains_cm-1": {"50%": 137, "90%": 300}, "percent_of_heat_by_the_lowest_three_branches_in_100_nm_grains": 38, "lattice_thermal_diffusivity_mm2_per_s": 3.2, "isochoric_heat_capacity_MJ_per_m3_K": 2.61, "heat_carriers": {"median_free_path_nm": 9.4, "median_speed_km_per_s": 3.6, "median_lifetime_ps": 2.8, "percent_of_heat_capacity_that_carries_half_the_heat": 5.0}, "heat_carriers_along_the_best_direction": {"median_speed_km_per_s": 4.4, "median_lifetime_ps": 2.5, "percent_of_heat_capacity_that_carries_half_the_heat": 2.4}, "heat_carriers_along_the_worst_direction": {"median_speed_km_per_s": 1.9, "median_lifetime_ps": 7.1, "percent_of_heat_capacity_that_carries_half_the_heat": 0.51}, "frequency_below_which_heat_is_carried_cm-1": {"50%": 130, "90%": 299}, "percent_of_heat_by_frequency_cm-1": {"0 to 50": 13, "50 to 100": 21, "100 to 150": 25, "150 to 200": 18, "200 to 250": 9, "250 to 300": 5, "300 to 350": 5, "over 350": 3}, "percent_of_heat_by_branch": {"1": 12, "2": 16, "3": 16, "4": 10, "5": 10, "6": 5, "7 to 18": 31}, "modes_that_carry_the_most_heat": [{"branch": 3, "at": "q = (0, 1/15, 0)", "equivalent_wavevectors": 2, "frequency_cm-1": 44, "speed_km_per_s": 7.0, "lifetime_ps": 23, "percent_of_heat": 1.2}, {"branch": 3, "at": "q = (0, 0, 1/9)", "equivalent_wavevectors": 2, "frequency_cm-1": 31, "speed_km_per_s": 5.6, "lifetime_ps": 36, "percent_of_heat": 1.1}, {"branch": 3, "at": "q = (1/15, 1/15, 0)", "equivalent_wavevectors": 4, "frequency_cm-1": 56, "speed_km_per_s": 5.8, "lifetime_ps": 15, "percent_of_heat": 1.0}, {"branch": 3, "at": "q = (1/15, 1/15, 1/9)", "equivalent_wavevectors": 8, "frequency_cm-1": 61, "speed_km_per_s": 5.5, "lifetime_ps": 9.9, "percent_of_heat": 1.0}, {"branch": 3, "at": "q = (1/15, 0, 0)", "equivalent_wavevectors": 2, "frequency_cm-1": 47, "speed_km_per_s": 6.4, "lifetime_ps": 18, "percent_of_heat": 0.9}, {"branch": 3, "at": "q = (0, 1/15, 1/9)", "equivalent_wavevectors": 4, "frequency_cm-1": 52, "speed_km_per_s": 6.4, "lifetime_ps": 12, "percent_of_heat": 0.9}, {"branch": 3, "at": "q = (1/15, 0, 1/9)", "equivalent_wavevectors": 4, "frequency_cm-1": 51, "speed_km_per_s": 5.7, "lifetime_ps": 12, "percent_of_heat": 0.8}, {"branch": 1, "at": "q = (0, 1/15, 0)", "equivalent_wavevectors": 2, "frequency_cm-1": 17, "speed_km_per_s": 2.8, "lifetime_ps": 79, "percent_of_heat": 0.7}], "heat_capacity_weighted_anharmonic_linewidth_percent_of_frequency": 3.0, "that_linewidth_without_four_phonon_scattering_percent": 1.8, "cubic_forces_at_classical_thermal_displacements_percent_of_harmonic": 25, "four_phonon_percent_of_heat_carrying_phonons_scattering": 19, "tunnelling_percent_of_conductivity": 4}, "structure": {"cell": {"a": 3.539, "b": 3.694, "c": 6.899}, "sites": [["Ca", "2q", 0, 0, 0.248], ["Cu", "1f", 0.5, 0.5, 0], ["Co", "1h", 0.5, 0.5, 0.5], ["N", "1b", 0.5, 0, 0], ["N", "1g", 0, 0.5, 0.5]], "relaxed_in": "r²SCAN", "starting_structure": "a calculated one, made by putting other elements into a structure from the Materials Project or the Crystallography Open Database and relaxing it with the learned potential PET-OMat"}, "ground_state": {"method": "r²SCAN", "program": "dft", "energy_above_hull_meV_per_atom": 6, "magnetic_order": "antiferromagnetic"}, "notes_on_the_results": {"notes": ["Those differ slightly, which adds to the error of any difference between the runs, and can by itself fail a check.", "The conductivity would be 50% higher without four-phonon scattering, and 5% lower in the relaxation-time approximation. The rise without four-phonon scattering is more than those collisions' share suggests, partly since it rests on modes with little other scattering, which are sampled coarsely.", "Our own correction for the longest sound waves, which phono3py's mesh samples poorly, gives 5% of the conductivity.", "The grains' walls are taken to scatter every phonon. The conductivity in grains includes 0.36 W/(m K) of tunnelling, which was calculated again with the walls' scattering added to the modes' widths. The values by axis within one grain include tunnelling.", "Tunnelling isn't calculated again for the mean values without four-phonon scattering and with one isotope of each element, but is held at 0.36 W/(m K).", "By the fitted force constants, the lowest optical mode at Γ is 104 cm⁻¹, moving the atoms mostly along c, with 68% of its kinetic energy on Cu and 24% on Co; and the lowest mode of the waves that double the cell, at q = (0, 0, 1/2), is 59 cm⁻¹, moving the atoms mostly along a, with 51% of its kinetic energy on Cu and 41% on Ca. A mode can be low because its atoms are heavy, so these shares needn't show which atom is held most loosely.", "The fitted force constants give no imaginary phonon.", "Its harmonic spectrum, by frozen waves, isn't settled, since shifts of the atoms by about 0.003 Å changed the energy or the moments by more than harmonic forces allow. So its stability isn't known, and the same may have spoilt the numbers here.", "The remaining notes are on the crystal's structure and ground state.", "Without a U, the gap in r²SCAN of a compound with moments on an open d shell can be several times too narrow."]}, "run_times": {"this_property": ["Drawing of randomly displaced supercells: 1 s on 4 vCPUs (AMD EPYC).", "r²SCAN single point, 80 runs (spin-polarised): from 42 s (36 atoms, 18 k-points) to 5.2 min (60 atoms, 18 k-points) on 16 vCPUs, summing to 2.5 h.", "PBEsol+U single point, 6 runs (12 atoms, spin-polarised): from 6 s (32 k-points, light settings) to 32 s (256 k-points) on 4 vCPUs (AMD EPYC), summing to 96 s.", "PBEsol+U search for the lowest filling of the orbitals, 2 runs (12 atoms, 16 k-points, spin-polarised, light settings): 3 to 22 s each on 4 vCPUs (AMD EPYC).", "PBEsol+U relaxation (12 atoms, 128 k-points, spin-polarised, 5 steps): 16 s on 16 vCPUs (AMD EPYC).", "PBEsol+U single point with band energies (12 atoms, 243 k-points, bands at 139 k-points, spin-polarised): 24 s on 16 vCPUs (AMD EPYC).", "PBEsol+U single point with band energies (12 atoms, 243 k-points, bands at 9 k-points, spin-polarised): 36 s on 4 vCPUs (AMD EPYC).", "PBEsol+U DFPT permittivity and Born charges with their ground state (12 atoms, 243 k-points, 1,568-point k-mesh for the field's response in a reduced basis, spin-polarised): 6.8 min on 32 vCPUs (AMD EPYC).", "PBEsol+U DFPT permittivity and Born charges with their ground state (12 atoms, 864 k-points, 2,048-point k-mesh for the density and further k-points of its own for the field's response, spin-polarised): 30 min on 32 vCPUs (Intel Xeon).", "phono3py and FourPhonon, phonon Boltzmann transport with three-phonon scattering and randomly sampled four-phonon processes, after a fit of force constants to given forces (6 atoms, 2,025 three-phonon q-points): 4.3 min on 16 vCPUs (AMD EPYC).", "Together these used 61 vCPU-hours."]}}